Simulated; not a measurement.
{"formula": "GdOAt", "space_group": "P4/nmm", "property": "one free layer's structure and bands, and the energy to peel it off the crystal", "method": {"name": "r²SCAN+rVV10, with HSE06 for the gap that is marked so", "program": "dft", "known_error": "Layers with moments or a Hubbard U are all but untested against measurement, and in our tests of r²SCAN+rVV10 on others its exfoliation energies lay within the wide scatter of measurements for three crystals and 35% under the one measurement for a fourth, the gaps of 11 monolayers were on average a fifth narrower than tunnelling spectra give on a substrate (which itself narrows them), and the ionisation energies of three dichalcogenides were within 0.15 eV of the usual values on a substrate, so that with the narrow gaps their affinities came out 0.4 to 0.6 eV too large, while wide-gap BN's ionisation energy was 1.5 eV too small. Those tests were all without HSE06."}, "notes": ["The layer's other figures leave out spin–orbit coupling.", "The free layer keeps the order of spins that it has within the crystal, and no other was tried.", "The layer was relaxed with about 14 Å of vacuum between its images, keeping its symmetry, and wasn't tested for distortions or unstable vibrations. Its cell is converged to about 0.3% by its stress, with any steps made between relaxations in fixed cells.", "The space group and the ground state are the bulk crystal's, as are the sizes of the errors in the later notes, though their warnings about the method hold for the layer too.", "The remaining notes are on the crystal's structure and ground state.", "Nearly all the compounds of At from which the hull is built are copies of like elements' compounds, so a missing competing phase is likelier than usual.", "Spin–orbit coupling, left out unless a result names it, is strong in At. In our r²SCAN tests it raised four astatides' formation energies by 0.2 eV per At atom, lowered KAtF₄'s by as much, and narrowed the astatides' gaps by up to 0.9 eV.", "The gap in r²SCAN+rVV10 is typically 20 to 30% too narrow, by our tests.", "With spin–orbit coupling a gap in r²SCAN+rVV10 is usually too narrow, so it needn't be nearer the real one than the gap without.", "r²SCAN+rVV10 can choose the wrong magnetic order, or give one to a crystal that really has none."], "caution": "Some of these results are doubtful; see the notes after them.", "structure": {"free_layer": {"layer_group_in_its_standard_setting": "p4/nmm", "cell": {"a": 4.003, "b": 4.003, "gamma": 90.0}, "columns": ["element", "x", "y", "height_Å", "moment_within_its_sphere_μB"], "atoms": [["Gd", 0.5, 0.5, -1.101, -6.86], ["Gd", 0.0, 0.0, 1.101, 6.86], ["O", 0.0, 0.5, 0.0, 0.0], ["O", 0.5, 0.0, 0.0, 0.0], ["At", 0.0, 0.0, -3.095, 0.02], ["At", 0.5, 0.5, 3.095, -0.02]], "relaxed_in": "r²SCAN+rVV10"}, "bulk_crystal": {"origin_choice": 2, "cell": {"a": 4.003, "c": 9.485}, "sites": [["Gd", "2c", 0.25, 0.25, 0.116], ["O", "2a", 0.75, 0.25, 0], ["At", "2c", 0.25, 0.25, 0.6743]], "relaxed_in": "r²SCAN+rVV10", "starting_structure": "a guess, made by putting other elements into another crystal's structure, with its cell estimated from like compounds, by learned potentials and a fit to DFT's volumes"}}, "values": {"exfoliation_energy_meV_per_Å2": 17.2, "exfoliation_energy_meV_per_atom": 46, "layer_band_gap_eV": 2.97, "layer_gap_is_direct": null, "layer_least_direct_gap_eV": 3.03, "layer_least_direct_gap_at": "X", "layer_band_gap_hse06_eV": 3.82, "layer_band_gap_with_spin_orbit_eV": 2.31, "layer_ionisation_energy_eV": 5.91, "layer_electron_affinity_eV": 2.95, "layer_magnetic_order": "antiferromagnetic", "layer_thickness_between_outermost_nuclei_Å": 6.19, "layer_strain_when_freed_percent": 0.0, "layer_spacing_in_the_crystal_Å": 9.49, "shortest_contact_between_layers_Å": 4.35}, "ground_state": {"method": "r²SCAN+rVV10", "program": "dft", "energy_above_hull_meV_per_atom": 0, "magnetic_order": "antiferromagnetic"}, "notes_on_the_results": {"notes": ["The layer's gap comes out indirect, with its valence top at X and its conduction bottom at Γ, but by under 0.1 eV, too little for the method to settle.", "In HSE06, by the DFT code, at the same positions and without spin–orbit coupling, the layer's gap is 3.82 eV. The crystal's gap in HSE06 is 3.65 eV.", "In the DFT code's r²SCAN+rVV10, the layer's gap is 2.31 eV with spin–orbit coupling and 2.97 eV without. The run with the coupling was started with the spins along the layer's normal.", "The shortest contact between the crystal's layers is At–At, which may be partly a chemical bond, unlike those in the van der Waals crystals of our tests."]}, "run_times": {"this_property": ["r²SCAN+rVV10 single point, 4 runs (6 atoms, spin-polarised): from 28 s to 1.7 min (both of those: 108 k-points) on 4 vCPUs, summing to 3.9 min.", "r²SCAN+rVV10 relaxation in a fixed cell, 2 runs (6 atoms, 36 k-points, spin-polarised, cell with vacuum): 64 s (3 steps) and 2.1 min (4 steps) on 4 vCPUs.", "r²SCAN+rVV10 single point with band energies, 2 runs (6 atoms, 36 k-points, bands at 48 k-points, spin-polarised, cell with vacuum): 17 to 24 s each on 16 vCPUs (AMD EPYC).", "r²SCAN+rVV10 single point with band energies, 3 runs (6 atoms, spin-polarised, cell with vacuum): from 27 s (25 k-points, bands at 10 k-points) to 79 s (36 k-points, bands at 23 k-points) on 4 vCPUs, summing to 2.9 min.", "HSE06 single point with band energies, 4 runs (6 atoms, spin-polarised): from 32 s (25 k-points, bands at 1 k-point, cell with vacuum) to 60 s (25 k-points, bands at 3 k-points, cell with vacuum) on 16 vCPUs, summing to 2.7 min.", "r²SCAN+rVV10+SOC single point with band energies, 2 runs (6 atoms, 25 k-points, cell with vacuum): 58 s (bands at 10 k-points) and 3.9 min (with a search for the band edges over many further k-points) on 16 vCPUs (AMD EPYC).", "Together these used 2.9 vCPU-hours."]}}